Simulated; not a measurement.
{"formula": "TlOH", "space_group": "P2_1", "property": "Bader charges", "method": {"name": "r²SCAN+rVV10, with Bader's analysis of the density", "program": "our DFT code", "known_error": "In our tests on over 100 crystals, our DFT code's and VASP's mean charges of an element differed by 0.01 e in the median, and by about 0.3 e at most, in perchlorates, where our DFT code's match a calculation with all the electrons."}, "notes": ["A Bader charge is not an oxidation state: in a salt it's usually smaller, and in an alloy it also counts how the atoms share the space.", "Our own script averages the atoms' charges, and gives any maximum of the density on a bond between two like atoms of a non-metal or metalloid to those atoms.", "The values leave out spin–orbit coupling.", "The remaining notes are on the crystal's structure and ground state.", "The gap in r²SCAN+rVV10 is typically 20 to 30% too narrow, by our tests.", "With spin–orbit coupling a gap in r²SCAN+rVV10 is usually too narrow, so it needn't be nearer the real one than the gap without."], "caution": "The crystal's structure or ground state is in some doubt; see the notes after the results.", "values": {"mean_charges_e": {"Tl": 0.66, "O": -1.19, "H": 0.53}, "mean_basin_volumes_Å3": {"Tl": 28.9, "O": 16.0, "H": 3.0}}, "structure": {"cell": {"a": 3.596, "b": 5.452, "c": 4.885, "beta": 90.96}, "sites": [["Tl", "2a", 0.2425, 0, 0.311], ["O", "2a", 0.2612, 0.6505, 1.0006], ["H", "2a", 0.2772, 0.5155, 0.1289]], "relaxed_in": "r²SCAN+rVV10", "starting_structure": "a calculated one from the Alexandria database"}, "ground_state": {"method": "r²SCAN+rVV10", "program": "our DFT code", "energy_above_hull_meV_per_atom": 0, "magnetic_order": "none"}, "notes_on_the_results": {"notes": ["The remaining notes are on the crystal's structure and ground state.", "The crystal's relaxation moved far from the starting structure."]}, "run_times": {"this_property": ["Our DFT code, r²SCAN+rVV10 single point with Bader charges (6 atoms, 400 k-points): 13 s on 4 vCPUs (AMD EPYC)."]}}